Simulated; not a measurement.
{"formula": "Na3Sr2PaS6", "space_group": "C2/m", "property": "band gap", "method": {"name": "HSE06, without phonons or spin–orbit coupling, but for the values that name the coupling", "program": "dft", "known_error": "In our three tests on gaps that end in an empty f level, HSE06 without spin–orbit coupling lay 0 to 1.1 eV above the measured optical gap."}, "notes": ["The change that spin–orbit coupling makes to the gap is from HSE06 made self-consistent with it.", "Coordinates of k are in the reciprocal axes of the conventional cell.", "The remaining notes are on the crystal's structure and ground state.", "Few compounds of Pa have been made, so a missing competing phase is likelier than usual."], "values": {"band_gap_eV": 3.36, "gap_type": "direct", "valence_top_at": "zone-boundary point k = (0, 1, 0.5)", "conduction_bottom_at": "zone-boundary point k = (0, 1, 0.5)", "least_direct_gap_eV": 3.36, "band_gap_with_spin_orbit_eV": 3.28, "least_direct_gap_with_spin_orbit_eV": 3.28}, "structure": {"cell": {"a": 7.204, "b": 12.478, "c": 6.96, "beta": 110.47}, "sites": [["Na", "2a", 0, 0, 0], ["Na", "4g", 0, 0.3328, 0], ["Sr", "4h", 0, 0.1669, 0.5], ["Pa", "2d", 0, 0.5, 0.5], ["S", "4i", 0.2753, 0, 0.7312], ["S", "8j", 0.2314, 0.3481, 0.7383]], "relaxed_in": "r²SCAN+rVV10", "starting_structure": "a calculated one from the Alexandria database"}, "ground_state": {"method": "r²SCAN+rVV10", "program": "dft", "energy_above_hull_meV_per_atom": 0, "band_gap_eV": 2.3, "band_gap_with_spin_orbit_eV": 2.2, "magnetic_order": "none"}, "run_times": {"this_property": ["HSE06 single point with band energies, 2 runs (12 atoms): 32 s (18 k-points, bands at 1 k-point) and 72 s (36 k-points, bands at 3 k-points) on 16 vCPUs (AMD EPYC).", "HSE06+SOC single point with band energies (12 atoms, 18 k-points, bands at 1 k-point): 4.0 min on 16 vCPUs (AMD EPYC).", "Together these used 92 vCPU-minutes."]}}